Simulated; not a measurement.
{"material": "amorphous SiO₂/largely crystalline HfO₂ with an oxide layer of 75% Ta and 25% Pm", "family": "dipole layers between amorphous silica and largely crystalline hafnia", "design": {"dopant": "Pm", "codopant": "Ta", "share": 75}, "added_cations_1e14_per_cm2": {"Pm": 1.81, "Ta": 5.44}, "method": "Learned potentials made this structure. NEP89 quenched the two films, and PET-MAD relaxed them, and then, with every mass set to 25 u, melted the middle of the stack at 5000 K, held it at 3200 K for 4.5 ps, cooled it to 1400 K in 9 ps and then to 100 K, and relaxed it. r²SCAN in our DFT code at 500 eV (PAW, Γ point, dipole correction) then relaxed it for up to 12 steps, towards 0.12 eV/Å. Atoms tagged 0 stayed where the potentials put them, and those tagged 2 moved as one body. The undoped stacks' and crystalline oxides' values were calculated beforehand in our DFT code, with the same PAW files. A threshold shift is the vacuum step of a blank, which is the same stack with a layer of HfO₂, less this stack's. The learned potential is poor for open 4f shells, so it melted La in place of Pm, and only the DFT relaxation tells the two apart. There Pm is trivalent, with its 4f electrons held in the core, so their levels are left out of the gap.", "check_against_measurements": "This method missed its check: for six elements, differences between mean shifts were 0.32 V off, where 0.25 was allowed and predicting no change gives 0.44. That supports a large change's direction, and not its size. The other quantities are unchecked. No measured shift was compared for Pm.", "limits": "There is no silicon channel, gate metal or fixed charge, and the layer was put at the interface by hand. The potentials have no explicit long-range electrostatics. PET-MAD's energies favour large dipoles more than r²SCAN's do, so it probably exaggerates differences between layers. The slab's free faces can set its gap. The melt's height is fixed by an assumed volume for each oxide, which the added thickness mostly repeats.", "note": "This is one small glass. Its step scatters from glass to glass by 0.6 to 1.2 V, depending on the layer, so only the mean of many is a prediction. A state's shares are as our DFT code divides it among the atoms, and another division would give other shares.", "caution": "Some of these results are doubtful; see the notes after them.", "zero_of_the_shifts": "The blank only adds HfO₂ to HfO₂, which should shift nothing, yet its vacuum step lies 0.26 ± 0.05 V from that of the stack with no layer, for an unknown cause. So the zero of these shifts is unsure by about that much, and those from the blank were mostly more negative than the measured ones. This layer's mean shift is negative from the blank and positive from the stack with no layer, so the calculation doesn't show which way it moves a threshold.", "threshold_shift_of_all_cells_V": {"mean": -0.23, "standard_error": 0.068, "cells": 128, "mean_from_the_stack_with_no_layer": 0.035}, "r2SCAN": {"vacuum_step_hafnia_less_silica_eV": -1.683, "slab_gap_eV": 4.033, "highest_filled_state_shares": {"O": 0.93, "Si": 0.02, "Hf": 0.0, "Pm": 0.02, "Ta": 0.03}, "lowest_empty_state_shares": {"O": 0.39, "Si": 0.0, "Hf": 0.61, "Pm": 0.0, "Ta": 0.0}, "threshold_shift_V": 0.222, "largest_force_left_eV_per_angstrom": 0.08, "dopants": {"Pm": {"effective_coordination_number": 5.17, "oxygen_bond_angstrom": 2.324, "share_of_its_oxygens_on_Si": 0.36, "share_of_its_oxygens_on_Hf": 0.27}, "Ta": {"effective_coordination_number": 4.91, "oxygen_bond_angstrom": 1.931, "share_of_its_oxygens_on_Si": 0.35, "share_of_its_oxygens_on_Hf": 0.35}}, "Si_O_Si_bridges": 43, "oxygens_on_one_Si": 10, "O_O_bonds": 0}, "structure_from_the_learned_potentials": {"cell_angstrom": [10.5, 10.5, 30.0], "elements": "O Si O O O O O O O O O O O Si Si Si O O Si Si O O O O Si Si O Si Si O Si O Si O O O O Si O Si Si O O O Si O O O O O Si O O O O O O O Si O Si O Si O O Si Si Si Si O O O Hf O O Hf Hf O O O O O O O O O O O O Hf O O O Hf O Hf O O O O O O Hf O Hf O O Hf Hf Hf O O Hf O O O Hf Hf O O O O Hf O Hf Hf O Hf O Hf O Hf O O Hf Hf O O O Hf O O O Hf O O O Pm O Ta Ta O O O O O O Pm O O O Ta O Ta Ta O O O O Ta", "tags": "01100111000100001100110111110001100100111000001010010110000111100011001111121122222111212221111211212221112211212222112211212122112221122211121211111111111111111111111111", "positions_angstrom": [[9.02, 7.674, 6.219], [9.842, 7.55, 15.559], [2.465, 6.544, 10.913], [6.569, 7.898, 8.829], [5.704, 0.952, 7.871], [2.766, 7.476, 14.561], [6.741, 6.24, 13.25], [2.854, 1.506, 10.091], [7.184, 9.766, 6.281], [5.627, 4.313, 5.653], [6.888, 3.154, 7.538], [1.046, 4.429, 11.788], [9.786, 10.264, 6.179], [10.114, 6.482, 6.557], [3.222, 9.884, 6.499], [6.782, 3.162, 5.909], [8.362, 7.119, 15.073], [4.397, 7.11, 12.602], [4.653, 4.762, 6.919], [9.652, 3.538, 6.194], [5.805, 6.234, 10.625], [0.359, 7.924, 10.515], [3.261, 10.345, 8.051], [5.416, 2.501, 9.937], [5.92, 6.973, 12.09], [1.862, 7.769, 9.945], [2.163, 9.403, 9.959], [9.575, 7.775, 11.459], [9.175, 4.836, 8.816], [6.327, 1.685, 5.419], [5.993, 0.391, 6.347], [7.485, 10.056, 10.374], [4.042, 2.417, 10.83], [0.166, 2.249, 6.052], [3.303, 5.57, 6.494], [9.271, 3.998, 12.994], [5.41, 5.811, 7.885], [2.508, 6.942, 6.911], [6.383, 8.52, 12.052], [5.974, 1.626, 13.258], [7.764, 8.747, 9.464], [2.224, 7.022, 8.504], [3.272, 8.268, 6.419], [9.987, 6.098, 8.149], [8.67, 9.215, 6.71], [1.891, 0.118, 5.878], [8.398, 7.581, 10.385], [4.352, 3.371, 7.755], [6.981, 0.455, 12.78], [10.084, 5.055, 5.747], [0.534, 0.724, 6.581], [9.597, 4.432, 10.309], [1.067, 7.062, 6.2], [2.949, 5.117, 13.196], [5.431, 1.309, 14.791], [8.748, 9.251, 8.331], [8.274, 3.358, 5.338], [9.363, 3.619, 7.777], [5.638, 2.512, 8.344], [3.444, 3.923, 10.957], [7.492, 9.668, 11.963], [0.918, 5.504, 18.52], [9.997, 4.835, 11.831], [4.597, 10.316, 5.779], [0.81, 0.624, 8.211], [6.348, 6.304, 9.084], [2.495, 5.075, 11.614], [3.733, 6.391, 13.861], [2.168, 0.381, 9.101], [7.698, 5.417, 9.08], [0.39, 6.397, 15.027], [9.76, 6.389, 12.251], [0.06, 7.388, 19.252], [3.896, 2.083, 17.111], [7.286, 8.86, 20.922], [2.0, 0.719, 24.23], [2.042, 9.983, 20.477], [0.317, 6.062, 20.843], [3.749, 7.118, 24.661], [3.749, 9.925, 24.602], [7.248, 9.927, 24.61], [7.251, 1.868, 24.66], [3.75, 4.676, 24.607], [7.245, 0.962, 20.727], [7.247, 3.857, 20.919], [0.142, 8.799, 20.956], [8.99, 4.722, 22.654], [4.203, 10.14, 16.652], [8.998, 7.443, 22.846], [8.999, 0.721, 24.232], [5.498, 9.97, 22.648], [1.947, 9.42, 16.284], [9.022, 8.87, 18.864], [5.583, 10.214, 20.541], [2.48, 0.532, 18.762], [2.0, 5.97, 24.234], [3.632, 7.187, 17.397], [8.619, 6.417, 19.557], [8.988, 9.971, 22.648], [7.061, 2.196, 17.149], [7.247, 4.678, 24.615], [5.498, 4.722, 22.653], [5.501, 0.72, 24.234], [5.446, 3.485, 19.09], [5.321, 4.788, 20.57], [5.485, 8.885, 18.985], [3.749, 1.866, 24.66], [0.25, 3.306, 23.134], [0.16, 2.176, 19.125], [1.843, 4.735, 20.417], [1.997, 4.718, 22.652], [9.051, 3.503, 19.027], [3.751, 8.556, 23.131], [2.0, 2.191, 22.842], [5.5, 7.443, 22.848], [1.997, 9.966, 22.647], [3.958, 7.564, 19.342], [9.126, 4.816, 20.581], [0.247, 9.925, 24.6], [0.25, 7.118, 24.66], [5.566, 0.96, 18.801], [8.913, 1.001, 18.859], [0.25, 8.555, 23.13], [3.833, 0.797, 20.799], [7.25, 3.311, 23.137], [8.98, 10.15, 20.482], [7.251, 7.119, 24.662], [3.75, 3.307, 23.134], [0.216, 3.471, 20.978], [7.27, 2.354, 19.176], [0.251, 1.866, 24.659], [8.998, 5.972, 24.237], [5.502, 2.193, 22.848], [5.841, 6.506, 19.768], [7.218, 7.739, 18.832], [5.501, 5.971, 24.238], [9.0, 2.195, 22.846], [0.248, 4.676, 24.605], [6.758, 6.878, 17.154], [3.785, 2.15, 19.281], [3.687, 3.51, 21.003], [2.0, 7.44, 22.844], [9.687, 4.085, 15.985], [7.249, 8.56, 23.134], [4.603, 1.863, 12.297], [6.706, 3.042, 13.421], [5.33, 8.069, 15.213], [3.735, 3.336, 14.987], [3.48, 5.898, 20.314], [3.628, 8.373, 16.007], [8.298, 3.533, 14.547], [0.361, 0.754, 20.509], [8.63, 1.791, 14.849], [7.063, 4.632, 15.53], [4.68, 5.611, 14.932], [1.962, 8.298, 19.249], [2.328, 1.522, 15.037], [9.192, 0.254, 16.426], [3.811, 8.784, 21.003], [6.965, 9.982, 16.743], [9.003, 9.066, 12.32], [6.597, 6.475, 15.276], [10.101, 7.112, 17.166], [5.787, 0.851, 16.716], [2.35, 0.72, 16.681], [1.996, 3.164, 19.097], [0.619, 1.481, 17.256], [10.01, 9.079, 15.257], [2.098, 4.439, 16.123], [0.531, 5.239, 16.545]]}, "structure_after_r2SCAN": {"cell_angstrom": [10.5, 10.5, 30.0], "elements": "O Si O O O O O O O O O O O Si Si Si O O Si Si O O O O Si Si O Si Si O Si O Si O O O O Si O Si Si O O O Si O O O O O Si O O O O O O O Si O Si O Si O O Si Si Si Si O O O Hf O O Hf Hf O O O O O O O O O O O O Hf O O O Hf O Hf O O O O O O Hf O Hf O O Hf Hf Hf O O Hf O O O Hf Hf O O O O Hf O Hf Hf O Hf O Hf O Hf O O Hf Hf O O O Hf O O O Hf O O O Pm O Ta Ta O O O O O O Pm O O O Ta O Ta Ta O O O O Ta", "tags": "01100111000100001100110111110001100100111000001010010110000111100011001111121122222111212221111211212221112211212222112211212122112221122211121211111111111111111111111111", "positions_angstrom": [[9.02, 7.674, 6.219], [9.716, 7.588, 15.592], [2.494, 6.559, 10.905], [6.569, 7.898, 8.829], [5.704, 0.952, 7.871], [2.71, 7.348, 14.486], [6.726, 6.148, 13.221], [2.851, 1.514, 10.074], [7.184, 9.766, 6.281], [5.627, 4.313, 5.653], [6.888, 3.154, 7.538], [1.055, 4.441, 11.676], [9.786, 10.264, 6.179], [10.114, 6.482, 6.557], [3.222, 9.884, 6.499], [6.782, 3.162, 5.909], [8.269, 7.107, 15.057], [4.389, 7.01, 12.594], [4.653, 4.762, 6.919], [9.652, 3.538, 6.194], [5.792, 6.202, 10.61], [0.374, 7.915, 10.567], [3.261, 10.345, 8.051], [5.427, 2.492, 9.935], [5.911, 6.91, 12.078], [1.861, 7.772, 9.947], [2.151, 9.406, 9.951], [9.564, 7.758, 11.475], [9.175, 4.836, 8.816], [6.327, 1.685, 5.419], [5.993, 0.391, 6.347], [7.463, 10.032, 10.402], [4.033, 2.436, 10.789], [0.166, 2.249, 6.052], [3.303, 5.57, 6.494], [9.355, 3.918, 12.963], [5.41, 5.811, 7.885], [2.508, 6.942, 6.911], [6.355, 8.459, 12.053], [5.923, 1.656, 13.211], [7.764, 8.745, 9.466], [2.224, 7.022, 8.504], [3.272, 8.268, 6.419], [9.987, 6.098, 8.149], [8.67, 9.215, 6.71], [1.891, 0.118, 5.878], [8.418, 7.578, 10.367], [4.352, 3.371, 7.755], [6.855, 0.389, 12.813], [10.084, 5.055, 5.747], [0.534, 0.724, 6.581], [9.561, 4.395, 10.302], [1.067, 7.062, 6.2], [2.935, 5.008, 13.145], [5.312, 1.454, 14.745], [8.748, 9.251, 8.331], [8.274, 3.358, 5.338], [9.363, 3.619, 7.777], [5.638, 2.512, 8.344], [3.46, 3.952, 10.853], [7.44, 9.631, 11.986], [0.774, 5.435, 18.485], [10.002, 4.812, 11.8], [4.597, 10.316, 5.779], [0.81, 0.624, 8.211], [6.348, 6.304, 9.084], [2.509, 5.069, 11.549], [3.714, 6.273, 13.833], [2.168, 0.381, 9.101], [7.698, 5.417, 9.08], [0.314, 6.5, 15.025], [9.723, 6.351, 12.24], [-0.134, 7.289, 19.228], [3.7, 2.026, 17.02], [7.071, 8.74, 20.858], [1.785, 0.588, 24.152], [1.855, 9.886, 20.384], [0.116, 5.93, 20.796], [3.534, 6.986, 24.583], [3.534, 9.793, 24.524], [7.033, 9.795, 24.532], [7.036, 1.737, 24.582], [3.535, 4.544, 24.529], [7.032, 0.845, 20.671], [7.04, 3.732, 20.841], [-0.074, 8.68, 20.894], [8.775, 4.591, 22.576], [4.039, 10.109, 16.492], [8.784, 7.312, 22.768], [8.784, 0.59, 24.154], [5.283, 9.839, 22.57], [1.833, 9.335, 16.075], [8.803, 8.777, 18.812], [5.371, 10.1, 20.463], [2.302, 0.417, 18.651], [1.785, 5.838, 24.156], [3.473, 7.124, 17.319], [8.433, 6.307, 19.517], [8.774, 9.839, 22.57], [6.928, 2.128, 17.11], [7.033, 4.546, 24.537], [5.284, 4.59, 22.575], [5.286, 0.589, 24.155], [5.238, 3.385, 19.012], [5.102, 4.671, 20.494], [5.288, 8.783, 18.9], [3.535, 1.734, 24.582], [0.036, 3.175, 23.056], [-0.034, 2.06, 19.038], [1.64, 4.616, 20.336], [1.782, 4.586, 22.573], [8.864, 3.396, 18.954], [3.537, 8.424, 23.053], [1.786, 2.06, 22.764], [5.285, 7.311, 22.77], [1.782, 9.835, 22.569], [3.763, 7.451, 19.266], [8.93, 4.693, 20.509], [0.033, 9.794, 24.521], [0.036, 6.986, 24.582], [5.367, 0.865, 18.724], [8.7, 0.9, 18.806], [0.035, 8.423, 23.052], [3.62, 0.688, 20.719], [7.035, 3.18, 23.059], [8.776, 10.042, 20.414], [7.036, 6.988, 24.584], [3.536, 3.175, 23.056], [0.018, 3.338, 20.901], [7.071, 2.264, 19.135], [0.037, 1.735, 24.581], [8.784, 5.84, 24.159], [5.287, 2.062, 22.77], [5.632, 6.398, 19.726], [7.029, 7.616, 18.812], [5.286, 5.839, 24.16], [8.785, 2.063, 22.768], [0.034, 4.544, 24.527], [6.634, 6.762, 17.125], [3.577, 2.045, 19.187], [3.477, 3.382, 20.921], [1.785, 7.309, 22.766], [9.676, 4.078, 15.901], [7.034, 8.429, 23.056], [4.546, 1.907, 12.277], [6.762, 3.015, 13.271], [5.246, 7.958, 15.158], [3.543, 3.281, 14.96], [3.279, 5.767, 20.211], [3.535, 8.293, 15.911], [8.285, 3.492, 14.463], [0.169, 0.627, 20.408], [8.58, 1.76, 14.828], [7.056, 4.555, 15.475], [4.644, 5.467, 14.895], [1.767, 8.206, 19.189], [2.13, 1.511, 14.951], [8.896, 0.29, 16.458], [3.617, 8.666, 20.927], [6.745, 9.966, 16.584], [8.953, 9.027, 12.351], [6.535, 6.387, 15.238], [9.957, 7.066, 17.17], [5.591, 0.848, 16.645], [2.152, 0.621, 16.545], [1.785, 3.052, 18.999], [0.404, 1.307, 17.184], [9.809, 9.14, 15.405], [2.054, 4.495, 16.066], [0.463, 5.262, 16.483]]}, "notes_on_the_results": {"known_limit": "Where our DFT code holds a lanthanide's 4f shell in the core, it uses pslibrary's PAW files with an added f projector. That projector was set by agreement with VASP, so a repeat in VASP isn't wholly independent. "}, "run_times": ["melt and quench of 2 cells with the learned potential PET-MAD, 64 runs (170 atoms): 2,063 to 6,745 s each on 4 vCPUs (AMD EPYC, Intel Xeon).", "r²SCAN relaxation in our DFT code, 128 runs (170 atoms): 132 to 729 s each on 16 vCPUs (AMD EPYC, Intel Xeon).", "HSE06 single point in our DFT code, 4 runs (170 atoms): 686 to 1,830 s each on 16 vCPUs (AMD EPYC, Intel Xeon)."]}